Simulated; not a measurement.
{"material": "amorphous AlSmO₃ on 4H-SiC", "family": "amorphous insulators on GaN and silicon carbide", "design": {"channel": "4H-SiC", "host": "Al", "guest": "Sm", "share": 0.5, "nitrogen": 0}, "what": "one periodic stack of amorphous AlSmO₃ and 4H-SiC(0001), with two interfaces", "formula": "Al20Sm20C120H24O72Si120", "method": "Quenched from the melt with the learned potential PET-MAD, and partly relaxed in r²SCAN (our DFT code) with the channel's inner planes held. The barriers use this stack's line-up, HSE06 edges for the channel, and dielectric-dependent PBE0 edges for the vibrating glass. The channel is two mirrored halves, whose backs are capped with hydrogen and face each other across a gap.", "check_against_measurements": {"summary": "Barriers for holes were compared with 18 photoemission values from three groups, mostly of simple oxides on GaN. A change of insulator within one group's values was 0.63 eV off, against 1.03 eV for predicting no change, but among the metal oxides alone it was hardly better than predicting no change. Barriers for electrons failed the same check (1.6 eV off, no better than no change), and oxynitrides, the interface's own dipole and the other properties are unchecked.", "properties": {"barrier for holes": {"bar": "missed, with an error in a change of 0.63 eV, where 0.5 was allowed and predicting no change gives 1.03", "least_change_taken_as_resolved": "0.65 eV"}}, "failed": {"barrier for electrons": "an error in a change of 1.63 eV, against a bar of 0.50 and 1.60 for predicting no change"}}, "known_limit": "Against 12 measured cases on GaN and SiC, ten of this method's conduction edges were within about 0.8 eV, as often high as low. MgO's was about 3 eV too low, and that of an oxide of Al and Ti 1.5 eV too high. So a change in the barrier for electrons between insulators was no better than predicting none. Where our DFT code holds a lanthanide's 4f shell in the core, it uses pslibrary's PAW files with an added f projector. That projector was set by agreement with VASP, so a repeat in VASP isn't wholly independent.", "caveats": ["The learned potential treated Sm as Y. DFT has Sm with its 4f shell in the core, so the edges leave out any 4f levels.", "By our own rule, a cell is partly crystallised if its cations' strongest Bragg peak is over half a perfect crystal's. Glassy ones have 0.15 to 0.4 of it, and some lie between.", "The hybrid's gaps of these glasses can miss those of real films by about 2 eV either way. Silica's is 9.9 eV against a measured 8.9 (Afanas'ev and Stesmans, 2000), and MgO's barriers on GaN are 2.3 eV for holes and 0.1 for electrons, against a measured 1.2 and 2.8 (Supardan and colleagues, 2019)."], "against_photoemission": "This very pair wasn't compared. In the check's Al₂O₃ on 4H-SiC, the insulator's conduction edge over the channel's valence edge is 0.82 eV below one group's measured value, and the barrier for holes is 0.71 eV above one group's measured value. In the check's Al₂Hf₂O₇ on 4H-SiC, the insulator's conduction edge over the channel's valence edge is 0.24 eV below one group's measured value, and the barrier for holes is 1.01 eV above one group's measured value. This design may miss by another amount.", "quench_ps": 13.8, "partly_crystallised": false, "strongest_bragg_peak_of_the_cations": 0.195, "barriers_ev": {"electrons": 0.479, "holes": 2.611}, "r2scan_gap_at_one_k_point_ev": 2.586, "largest_force_left_ev_angstrom": 0.068, "structure_from_learned_potential": {"lattice_angstrom": [[9.228, 5.328, 0.0], [-9.228, 5.328, 0.0], [0.0, 0.0, 44.711]], "sites_fractional": [["Si", 0.9983, 0.5057, 0.6129], ["Si", 0.1633, 0.8365, 0.6136], ["Si", 0.9992, 0.0024, 0.6114], ["Si", 0.1687, 0.3393, 0.6136], ["Si", 0.3322, 0.6651, 0.6134], ["Si", 0.3332, 0.168, 0.6132], ["Si", 0.5001, 0.5035, 0.6119], ["Si", 0.6675, 0.8361, 0.6119], ["Si", 0.4959, 0.9962, 0.616], ["Si", 0.668, 0.3344, 0.6138], ["Si", 0.8285, 0.6698, 0.6115], ["Si", 0.831, 0.1639, 0.6125], ["C", 0.1676, 0.671, 0.5998], ["C", 0.3323, 0.0008, 0.5999], ["C", 0.1669, 0.1702, 0.5994], ["C", 0.3329, 0.5011, 0.5982], ["C", 0.4987, 0.8331, 0.5997], ["C", 0.4995, 0.3346, 0.5997], ["C", 0.6638, 0.6688, 0.5977], ["C", 0.8333, 0.0005, 0.5978], ["C", 0.6635, 0.1642, 0.6001], ["C", 0.8318, 0.5031, 0.5987], ["C", 0.9987, 0.8353, 0.5984], ["C", 0.9988, 0.3358, 0.6], ["Si", 0.167, 0.6678, 0.557], ["Si", 0.3334, 0.0, 0.5572], ["Si", 0.1669, 0.1676, 0.5567], ["Si", 0.3332, 0.5002, 0.5564], ["Si", 0.4996, 0.8334, 0.557], ["Si", 0.4998, 0.3332, 0.5569], ["Si", 0.6659, 0.6669, 0.556], ["Si", 0.8332, 0.9999, 0.556], ["Si", 0.6656, 0.1658, 0.5573], ["Si", 0.8329, 0.5002, 0.5566], ["Si", 0.0, 0.8336, 0.5563], ["Si", 0.9998, 0.3339, 0.557], ["C", 0.1667, 0.5, 0.5426], ["C", 0.3333, 0.8333, 0.5426], ["C", 0.1667, 1.0, 0.5426], ["C", 0.3333, 0.3333, 0.5426], ["C", 0.5, 0.6667, 0.5426], ["C", 0.5, 0.1667, 0.5426], ["C", 0.6667, 0.5, 0.5426], ["C", 0.8333, 0.8333, 0.5426], ["C", 0.6667, 1.0, 0.5426], ["C", 0.8333, 0.3333, 0.5426], ["C", 0.0, 0.6667, 0.5426], ["C", 0.0, 0.1667, 0.5426], ["Si", 0.1667, 0.5, 0.5003], ["Si", 0.3333, 0.8333, 0.5003], ["Si", 0.1667, 1.0, 0.5003], ["Si", 0.3333, 0.3333, 0.5003], ["Si", 0.5, 0.6667, 0.5003], ["Si", 0.5, 0.1667, 0.5003], ["Si", 0.6667, 0.5, 0.5003], ["Si", 0.8333, 0.8333, 0.5003], ["Si", 0.6667, 1.0, 0.5003], ["Si", 0.8333, 0.3333, 0.5003], ["Si", 0.0, 0.6667, 0.5003], ["Si", 0.0, 0.1667, 0.5003], ["C", 0.1667, 0.6667, 0.4862], ["C", 0.3333, 0.0, 0.4862], ["C", 0.1667, 0.1667, 0.4862], ["C", 0.3333, 0.5, 0.4862], ["C", 0.5, 0.8333, 0.4862], ["C", 0.5, 0.3333, 0.4862], ["C", 0.6667, 0.6667, 0.4862], ["C", 0.8333, 0.0, 0.4862], ["C", 0.6667, 0.1667, 0.4862], ["C", 0.8333, 0.5, 0.4862], ["C", 0.0, 0.8333, 0.4862], ["C", 0.0, 0.3333, 0.4862], ["Si", 0.1667, 0.6667, 0.444], ["Si", 0.3333, 0.0, 0.444], ["Si", 0.1667, 0.1667, 0.444], ["Si", 0.3333, 0.5, 0.444], ["Si", 0.5, 0.8333, 0.444], ["Si", 0.5, 0.3333, 0.444], ["Si", 0.6667, 0.6667, 0.444], ["Si", 0.8333, 0.0, 0.444], ["Si", 0.6667, 0.1667, 0.444], ["Si", 0.8333, 0.5, 0.444], ["Si", 0.0, 0.8333, 0.444], ["Si", 0.0, 0.3333, 0.444], ["C", 1.0, 0.5, 0.43], ["C", 0.1667, 0.8333, 0.43], ["C", 0.0, 0.0, 0.43], ["C", 0.1667, 0.3333, 0.43], ["C", 0.3333, 0.6667, 0.43], ["C", 0.3333, 0.1667, 0.43], ["C", 0.5, 0.5, 0.43], ["C", 0.6667, 0.8333, 0.43], ["C", 0.5, 1.0, 0.43], ["C", 0.6667, 0.3333, 0.43], ["C", 0.8333, 0.6667, 0.43], ["C", 0.8333, 0.1667, 0.43], ["Si", 1.0, 0.5, 0.3877], ["Si", 0.1667, 0.8333, 0.3877], ["Si", 0.0, 0.0, 0.3877], ["Si", 0.1667, 0.3333, 0.3877], ["Si", 0.3333, 0.6667, 0.3877], ["Si", 0.3333, 0.1667, 0.3877], ["Si", 0.5, 0.5, 0.3877], ["Si", 0.6667, 0.8333, 0.3877], ["Si", 0.5, 1.0, 0.3877], ["Si", 0.6667, 0.3333, 0.3877], ["Si", 0.8333, 0.6667, 0.3877], ["Si", 0.8333, 0.1667, 0.3877], ["C", 0.1667, 0.6667, 0.3736], ["C", 0.3333, 0.0, 0.3736], ["C", 0.1667, 0.1667, 0.3736], ["C", 0.3333, 0.5, 0.3736], ["C", 0.5, 0.8333, 0.3736], ["C", 0.5, 0.3333, 0.3736], ["C", 0.6667, 0.6667, 0.3736], ["C", 0.8333, 0.0, 0.3736], ["C", 0.6667, 0.1667, 0.3736], ["C", 0.8333, 0.5, 0.3736], ["C", 0.0, 0.8333, 0.3736], ["C", 0.0, 0.3333, 0.3736], ["H", 0.1667, 0.6667, 0.3496], ["H", 0.3333, 0.0, 0.3496], ["H", 0.1667, 0.1667, 0.3496], ["H", 0.3333, 0.5, 0.3496], ["H", 0.5, 0.8333, 0.3496], ["H", 0.5, 0.3333, 0.3496], ["H", 0.6667, 0.6667, 0.3496], ["H", 0.8333, 0.0, 0.3496], ["H", 0.6667, 0.1667, 0.3496], ["H", 0.8333, 0.5, 0.3496], ["H", 0.0, 0.8333, 0.3496], ["H", 0.0, 0.3333, 0.3496], ["Si", 0.0019, 0.5055, 0.9993], ["Si", 0.1715, 0.8363, 0.9979], ["Si", 0.0016, 0.997, 0.9984], ["Si", 0.1655, 0.3343, 0.9996], ["Si", 0.3314, 0.6629, 0.9985], ["Si", 0.3332, 0.1718, 0.9993], ["Si", 0.5063, 0.5064, 0.0001], ["Si", 0.6665, 0.8371, 0.9995], ["Si", 0.501, 0.0064, 0.0009], ["Si", 0.6688, 0.3375, 0.003], ["Si", 0.8315, 0.6697, 0.9995], ["Si", 0.8362, 0.1722, 0.9996], ["C", 0.1689, 0.6688, 0.013], ["C", 0.3332, 0.0041, 0.0137], ["C", 0.1643, 0.1668, 0.0134], ["C", 0.3349, 0.4997, 0.0134], ["C", 0.4983, 0.8345, 0.013], ["C", 0.5011, 0.3374, 0.0143], ["C", 0.6686, 0.6724, 0.0145], ["C", 0.8355, 0.0033, 0.0124], ["C", 0.6698, 0.1695, 0.0149], ["C", 0.8358, 0.5056, 0.0144], ["C", 0.0019, 0.833, 0.0131], ["C", 0.0011, 0.3376, 0.0139], ["Si", 0.1671, 0.6671, 0.0557], ["Si", 0.3327, 0.0004, 0.056], ["Si", 0.166, 0.1663, 0.0559], ["Si", 0.3335, 0.4999, 0.056], ["Si", 0.4993, 0.8331, 0.0558], ["Si", 0.4997, 0.334, 0.0565], ["Si", 0.6671, 0.6677, 0.0565], ["Si", 0.834, 0.0007, 0.0557], ["Si", 0.6674, 0.1668, 0.0568], ["Si", 0.8344, 0.5017, 0.0565], ["Si", 0.0006, 0.8333, 0.0557], ["Si", 0.0002, 0.3341, 0.0562], ["C", 0.1667, 0.5, 0.0703], ["C", 0.3333, 0.8333, 0.0703], ["C", 0.1667, 1.0, 0.0703], ["C", 0.3333, 0.3333, 0.0703], ["C", 0.5, 0.6667, 0.0703], ["C", 0.5, 0.1667, 0.0703], ["C", 0.6667, 0.5, 0.0703], ["C", 0.8333, 0.8333, 0.0703], ["C", 0.6667, 1.0, 0.0703], ["C", 0.8333, 0.3333, 0.0703], ["C", 0.0, 0.6667, 0.0703], ["C", 0.0, 0.1667, 0.0703], ["Si", 0.1667, 0.5, 0.1126], ["Si", 0.3333, 0.8333, 0.1126], ["Si", 0.1667, 1.0, 0.1126], ["Si", 0.3333, 0.3333, 0.1126], ["Si", 0.5, 0.6667, 0.1126], ["Si", 0.5, 0.1667, 0.1126], ["Si", 0.6667, 0.5, 0.1126], ["Si", 0.8333, 0.8333, 0.1126], ["Si", 0.6667, 1.0, 0.1126], ["Si", 0.8333, 0.3333, 0.1126], ["Si", 0.0, 0.6667, 0.1126], ["Si", 0.0, 0.1667, 0.1126], ["C", 0.1667, 0.6667, 0.1267], ["C", 0.3333, 0.0, 0.1267], ["C", 0.1667, 0.1667, 0.1267], ["C", 0.3333, 0.5, 0.1267], ["C", 0.5, 0.8333, 0.1267], ["C", 0.5, 0.3333, 0.1267], ["C", 0.6667, 0.6667, 0.1267], ["C", 0.8333, 0.0, 0.1267], ["C", 0.6667, 0.1667, 0.1267], ["C", 0.8333, 0.5, 0.1267], ["C", 0.0, 0.8333, 0.1267], ["C", 0.0, 0.3333, 0.1267], ["Si", 0.1667, 0.6667, 0.169], ["Si", 0.3333, 0.0, 0.169], ["Si", 0.1667, 0.1667, 0.169], ["Si", 0.3333, 0.5, 0.169], ["Si", 0.5, 0.8333, 0.169], ["Si", 0.5, 0.3333, 0.169], ["Si", 0.6667, 0.6667, 0.169], ["Si", 0.8333, 0.0, 0.169], ["Si", 0.6667, 0.1667, 0.169], ["Si", 0.8333, 0.5, 0.169], ["Si", 0.0, 0.8333, 0.169], ["Si", 0.0, 0.3333, 0.169], ["C", 1.0, 0.5, 0.1829], ["C", 0.1667, 0.8333, 0.1829], ["C", 0.0, 0.0, 0.1829], ["C", 0.1667, 0.3333, 0.1829], ["C", 0.3333, 0.6667, 0.1829], ["C", 0.3333, 0.1667, 0.1829], ["C", 0.5, 0.5, 0.1829], ["C", 0.6667, 0.8333, 0.1829], ["C", 0.5, 1.0, 0.1829], ["C", 0.6667, 0.3333, 0.1829], ["C", 0.8333, 0.6667, 0.1829], ["C", 0.8333, 0.1667, 0.1829], ["Si", 1.0, 0.5, 0.2253], ["Si", 0.1667, 0.8333, 0.2253], ["Si", 0.0, 0.0, 0.2253], ["Si", 0.1667, 0.3333, 0.2253], ["Si", 0.3333, 0.6667, 0.2253], ["Si", 0.3333, 0.1667, 0.2253], ["Si", 0.5, 0.5, 0.2253], ["Si", 0.6667, 0.8333, 0.2253], ["Si", 0.5, 1.0, 0.2253], ["Si", 0.6667, 0.3333, 0.2253], ["Si", 0.8333, 0.6667, 0.2253], ["Si", 0.8333, 0.1667, 0.2253], ["C", 0.1667, 0.6667, 0.2394], ["C", 0.3333, 0.0, 0.2394], ["C", 0.1667, 0.1667, 0.2394], ["C", 0.3333, 0.5, 0.2394], ["C", 0.5, 0.8333, 0.2394], ["C", 0.5, 0.3333, 0.2394], ["C", 0.6667, 0.6667, 0.2394], ["C", 0.8333, 0.0, 0.2394], ["C", 0.6667, 0.1667, 0.2394], ["C", 0.8333, 0.5, 0.2394], ["C", 0.0, 0.8333, 0.2394], ["C", 0.0, 0.3333, 0.2394], ["H", 0.1667, 0.6667, 0.2633], ["H", 0.3333, 0.0, 0.2633], ["H", 0.1667, 0.1667, 0.2633], ["H", 0.3333, 0.5, 0.2633], ["H", 0.5, 0.8333, 0.2633], ["H", 0.5, 0.3333, 0.2633], ["H", 0.6667, 0.6667, 0.2633], ["H", 0.8333, 0.0, 0.2633], ["H", 0.6667, 0.1667, 0.2633], ["H", 0.8333, 0.5, 0.2633], ["H", 0.0, 0.8333, 0.2633], ["H", 0.0, 0.3333, 0.2633], ["Al", 0.76, 0.3785, 0.7341], ["O", 0.8146, 0.6819, 0.6477], ["O", 0.4321, 0.5973, 0.8161], ["O", 0.1459, 0.8476, 0.6509], ["O", 0.3316, 0.777, 0.8882], ["Al", 0.668, 0.6888, 0.6729], ["Al", 0.4069, 0.9559, 0.8758], ["O", 0.1742, 0.8327, 0.9615], ["O", 0.096, 0.755, 0.773], ["O", 0.2424, 0.6278, 0.7761], ["O", 0.5222, 0.0431, 0.9056], ["O", 0.126, 0.2534, 0.7487], ["Sm", 0.3636, 0.307, 0.8715], ["O", 0.1481, 0.6032, 0.8316], ["O", 0.4602, 0.94, 0.7298], ["Sm", 0.5075, 0.2028, 0.935], ["Sm", 0.0675, 0.5588, 0.7431], ["O", 0.5738, 0.523, 0.8534], ["O", 0.3023, 0.4918, 0.8794], ["O", 0.3943, 0.4983, 0.7549], ["O", 0.3181, 0.0565, 0.8642], ["O", 0.8673, 0.3205, 0.7536], ["Sm", 0.4679, 0.8402, 0.9354], ["Sm", 0.9819, 0.0262, 0.7328], ["O", 0.8654, 0.5033, 0.812], ["Al", 0.3482, 0.505, 0.6725], ["O", 0.9292, 0.129, 0.6992], ["O", 0.6702, 0.3364, 0.6495], ["O", 0.2047, 0.2424, 0.9068], ["O", 0.3298, 0.6474, 0.6501], ["O", 0.1892, 0.4859, 0.7073], ["Al", 0.2132, 0.7427, 0.8026], ["Sm", 0.7385, 0.4815, 0.8809], ["Al", 0.5081, 0.4824, 0.8164], ["O", 0.1495, 0.0061, 0.7054], ["Al", 0.9772, 0.4419, 0.8253], ["O", 0.6856, 0.558, 0.6963], ["Sm", 0.4958, 0.6853, 0.8642], ["O", 0.5201, 0.3816, 0.9071], ["O", 0.8383, 0.1433, 0.6487], ["Al", 0.6653, 0.6891, 0.9412], ["O", 0.7806, 0.737, 0.9079], ["Al", 0.4059, 0.6331, 0.7795], ["O", 0.8743, 0.7842, 0.7945], ["O", 0.6257, 0.53, 0.7866], ["Al", 0.8439, 0.8904, 0.8835], ["O", 0.8151, 0.674, 0.9624], ["O", 0.3538, 0.3735, 0.6982], ["Al", 0.1616, 0.0113, 0.6667], ["Al", 0.5264, 0.9376, 0.7661], ["Al", 0.0674, 0.8808, 0.7949], ["O", 0.5076, 0.0204, 0.9646], ["Al", 0.854, 0.9213, 0.8138], ["O", 0.8066, 0.8451, 0.6986], ["Sm", 0.396, 0.8086, 0.6875], ["O", 0.3403, 0.1888, 0.9633], ["O", 0.5602, 0.7907, 0.766], ["O", 0.9859, 0.4986, 0.9624], ["O", 0.3207, 0.1571, 0.6506], ["O", 0.8455, 0.1934, 0.9619], ["Al", 0.8115, 0.591, 0.7877], ["O", 0.3294, 0.6488, 0.9618], ["Sm", 0.5021, 0.1278, 0.8187], ["Sm", 0.3455, 0.4535, 0.9313], ["Sm", 0.15, 0.2229, 0.7954], ["O", 0.6887, 0.845, 0.6491], ["Sm", 0.943, 0.6458, 0.6815], ["O", 0.8927, 0.4468, 0.7044], ["Sm", 0.988, 0.3379, 0.6786], ["O", 0.5272, 0.5271, 0.9632], ["O", 0.7609, 0.3187, 0.9129], ["O", 0.6521, 0.1004, 0.7857], ["Sm", 0.5227, 0.3251, 0.6835], ["O", 0.5028, 0.6687, 0.6943], ["O", 0.7575, 0.8611, 0.8474], ["O", 0.8381, 0.0417, 0.8977], ["O", 0.1832, 0.3611, 0.6503], ["O", 0.5235, 0.6827, 0.9149], ["O", 0.0253, 0.9233, 0.885], ["O", 0.5042, 0.5188, 0.6491], ["Sm", 0.0121, 0.1479, 0.9328], ["O", 0.0035, 0.0063, 0.6494], ["Sm", 0.7357, 0.1642, 0.8771], ["O", 0.997, 0.5173, 0.6493], ["Al", 0.8448, 0.9944, 0.6706], ["O", 0.4783, 0.9707, 0.652], ["O", 0.3739, 0.913, 0.7886], ["Sm", 0.1301, 0.5643, 0.8803], ["O", 0.6275, 0.2769, 0.8532], ["O", 0.5312, 0.9803, 0.8475], ["O", 0.3661, 0.2949, 0.8182], ["O", 0.9742, 0.6232, 0.8966], ["O", 0.8781, 0.0421, 0.7828], ["Al", 0.8331, 0.347, 0.9487], ["Al", 0.2618, 0.394, 0.7282], ["O", 0.1526, 0.8509, 0.8261], ["Sm", 0.6204, 0.6216, 0.7371], ["O", 0.9325, 0.3713, 0.8618], ["Al", 0.1322, 0.9576, 0.8537], ["O", 0.1623, 0.7422, 0.7101], ["O", 0.988, 0.3039, 0.8054], ["O", 0.5791, 0.2792, 0.7261], ["O", 0.1599, 0.3339, 0.9628], ["O", 0.1481, 0.0286, 0.7701], ["O", 0.68, 0.3382, 0.9664], ["Al", 0.8423, 0.1936, 0.7808], ["O", 0.9997, 0.9837, 0.9615], ["Sm", 0.0012, 0.782, 0.9299], ["Sm", 0.2553, 0.9334, 0.74], ["O", 0.6607, 0.8324, 0.9624], ["O", 0.0469, 0.0186, 0.8258], ["O", 0.8274, 0.5599, 0.7493]]}, "structure_after_r2scan": {"lattice_angstrom": [[9.228, 5.328, 0.0], [-9.228, 5.328, 0.0], [0.0, 0.0, 44.711]], "sites_fractional": [["Si", 0.9978, 0.5032, 0.6129], ["Si", 0.1624, 0.8329, 0.6131], ["Si", 0.9975, 0.9986, 0.6106], ["Si", 0.1689, 0.3353, 0.6136], ["Si", 0.331, 0.6611, 0.6133], ["Si", 0.3303, 0.1635, 0.6124], ["Si", 0.4984, 0.4992, 0.6116], ["Si", 0.6644, 0.8312, 0.6114], ["Si", 0.4957, 0.9959, 0.6153], ["Si", 0.6705, 0.3316, 0.6128], ["Si", 0.827, 0.6661, 0.6105], ["Si", 0.8286, 0.1582, 0.6118], ["C", 0.1671, 0.6679, 0.5996], ["C", 0.3312, 0.998, 0.5993], ["C", 0.1653, 0.1669, 0.5989], ["C", 0.332, 0.4978, 0.598], ["C", 0.497, 0.8309, 0.5997], ["C", 0.4992, 0.331, 0.5998], ["C", 0.6614, 0.6649, 0.5972], ["C", 0.8312, 0.9956, 0.5973], ["C", 0.6634, 0.1614, 0.5992], ["C", 0.8322, 0.5008, 0.598], ["C", 0.9977, 0.8322, 0.5979], ["C", 0.9981, 0.3323, 0.6004], ["Si", 0.167, 0.6674, 0.557], ["Si", 0.3333, 0.9994, 0.557], ["Si", 0.1666, 0.1671, 0.5565], ["Si", 0.333, 0.4996, 0.5563], ["Si", 0.4992, 0.833, 0.557], ["Si", 0.4997, 0.3326, 0.5569], ["Si", 0.6653, 0.6663, 0.5558], ["Si", 0.8328, 0.9989, 0.5558], ["Si", 0.6655, 0.1652, 0.557], ["Si", 0.8332, 0.4999, 0.5563], ["Si", 0.9999, 0.8331, 0.5561], ["Si", 0.9997, 0.3333, 0.5572], ["C", 0.1667, 0.5, 0.5426], ["C", 0.3333, 0.8333, 0.5426], ["C", 0.1667, 1.0, 0.5426], ["C", 0.3333, 0.3333, 0.5426], ["C", 0.5, 0.6667, 0.5426], ["C", 0.5, 0.1667, 0.5426], ["C", 0.6667, 0.5, 0.5426], ["C", 0.8333, 0.8333, 0.5426], ["C", 0.6667, 1.0, 0.5426], ["C", 0.8333, 0.3333, 0.5426], ["C", 0.0, 0.6667, 0.5426], ["C", 0.0, 0.1667, 0.5426], ["Si", 0.1667, 0.5, 0.5003], ["Si", 0.3333, 0.8333, 0.5003], ["Si", 0.1667, 1.0, 0.5003], ["Si", 0.3333, 0.3333, 0.5003], ["Si", 0.5, 0.6667, 0.5003], ["Si", 0.5, 0.1667, 0.5003], ["Si", 0.6667, 0.5, 0.5003], ["Si", 0.8333, 0.8333, 0.5003], ["Si", 0.6667, 1.0, 0.5003], ["Si", 0.8333, 0.3333, 0.5003], ["Si", 0.0, 0.6667, 0.5003], ["Si", 0.0, 0.1667, 0.5003], ["C", 0.1667, 0.6667, 0.4862], ["C", 0.3333, 0.0, 0.4862], ["C", 0.1667, 0.1667, 0.4862], ["C", 0.3333, 0.5, 0.4862], ["C", 0.5, 0.8333, 0.4862], ["C", 0.5, 0.3333, 0.4862], ["C", 0.6667, 0.6667, 0.4862], ["C", 0.8333, 0.0, 0.4862], ["C", 0.6667, 0.1667, 0.4862], ["C", 0.8333, 0.5, 0.4862], ["C", 0.0, 0.8333, 0.4862], ["C", 0.0, 0.3333, 0.4862], ["Si", 0.1667, 0.6667, 0.444], ["Si", 0.3333, 0.0, 0.444], ["Si", 0.1667, 0.1667, 0.444], ["Si", 0.3333, 0.5, 0.444], ["Si", 0.5, 0.8333, 0.444], ["Si", 0.5, 0.3333, 0.444], ["Si", 0.6667, 0.6667, 0.444], ["Si", 0.8333, 0.0, 0.444], ["Si", 0.6667, 0.1667, 0.444], ["Si", 0.8333, 0.5, 0.444], ["Si", 0.0, 0.8333, 0.444], ["Si", 0.0, 0.3333, 0.444], ["C", 1.0, 0.5, 0.43], ["C", 0.1667, 0.8333, 0.43], ["C", 0.0, 0.0, 0.43], ["C", 0.1667, 0.3333, 0.43], ["C", 0.3333, 0.6667, 0.43], ["C", 0.3333, 0.1667, 0.43], ["C", 0.5, 0.5, 0.43], ["C", 0.6667, 0.8333, 0.43], ["C", 0.5, 1.0, 0.43], ["C", 0.6667, 0.3333, 0.43], ["C", 0.8333, 0.6667, 0.43], ["C", 0.8333, 0.1667, 0.43], ["Si", 1.0, 0.5, 0.3877], ["Si", 0.1667, 0.8333, 0.3877], ["Si", 0.0, 0.0, 0.3877], ["Si", 0.1667, 0.3333, 0.3877], ["Si", 0.3333, 0.6667, 0.3877], ["Si", 0.3333, 0.1667, 0.3877], ["Si", 0.5, 0.5, 0.3877], ["Si", 0.6667, 0.8333, 0.3877], ["Si", 0.5, 1.0, 0.3877], ["Si", 0.6667, 0.3333, 0.3877], ["Si", 0.8333, 0.6667, 0.3877], ["Si", 0.8333, 0.1667, 0.3877], ["C", 0.1667, 0.6667, 0.3736], ["C", 0.3333, 0.0, 0.3736], ["C", 0.1667, 0.1667, 0.3736], ["C", 0.3333, 0.5, 0.3736], ["C", 0.5, 0.8333, 0.3736], ["C", 0.5, 0.3333, 0.3736], ["C", 0.6667, 0.6667, 0.3736], ["C", 0.8333, 0.0, 0.3736], ["C", 0.6667, 0.1667, 0.3736], ["C", 0.8333, 0.5, 0.3736], ["C", 0.0, 0.8333, 0.3736], ["C", 0.0, 0.3333, 0.3736], ["H", 0.1667, 0.6667, 0.3496], ["H", 0.3333, 0.0, 0.3496], ["H", 0.1667, 0.1667, 0.3496], ["H", 0.3333, 0.5, 0.3496], ["H", 0.5, 0.8333, 0.3496], ["H", 0.5, 0.3333, 0.3496], ["H", 0.6667, 0.6667, 0.3496], ["H", 0.8333, 0.0, 0.3496], ["H", 0.6667, 0.1667, 0.3496], ["H", 0.8333, 0.5, 0.3496], ["H", 0.0, 0.8333, 0.3496], ["H", 0.0, 0.3333, 0.3496], ["Si", 0.0013, 0.5036, 0.9999], ["Si", 0.1753, 0.8358, 0.9988], ["Si", 0.0025, 0.9948, 0.9997], ["Si", 0.1636, 0.3316, 0.0003], ["Si", 0.33, 0.6589, 0.9992], ["Si", 0.3331, 0.1718, 0.0002], ["Si", 0.5078, 0.5048, 0.001], ["Si", 0.6677, 0.8349, 0.9999], ["Si", 0.5026, 0.0053, 0.0016], ["Si", 0.6689, 0.3359, 0.0033], ["Si", 0.832, 0.6678, 0.0003], ["Si", 0.8359, 0.1706, 0.0006], ["C", 0.1688, 0.6668, 0.0136], ["C", 0.3351, 0.0044, 0.0142], ["C", 0.1642, 0.1653, 0.0141], ["C", 0.3349, 0.4967, 0.0137], ["C", 0.4986, 0.8324, 0.013], ["C", 0.5021, 0.3361, 0.0148], ["C", 0.6695, 0.6714, 0.0151], ["C", 0.8358, 0.0017, 0.0128], ["C", 0.6701, 0.1686, 0.0155], ["C", 0.8355, 0.5039, 0.0147], ["C", 0.0035, 0.8309, 0.0135], ["C", 0.001, 0.3367, 0.0145], ["Si", 0.1668, 0.6665, 0.0559], ["Si", 0.333, 0.0006, 0.0562], ["Si", 0.1659, 0.1661, 0.0562], ["Si", 0.3334, 0.4992, 0.0561], ["Si", 0.4993, 0.8325, 0.0558], ["Si", 0.5, 0.3337, 0.0567], ["Si", 0.6672, 0.6676, 0.0567], ["Si", 0.8339, 0.0004, 0.0559], ["Si", 0.6674, 0.1668, 0.057], ["Si", 0.8342, 0.5013, 0.0566], ["Si", 0.0009, 0.8327, 0.0559], ["Si", 0.0002, 0.334, 0.0564], ["C", 0.1667, 0.5, 0.0703], ["C", 0.3333, 0.8333, 0.0703], ["C", 0.1667, 1.0, 0.0703], ["C", 0.3333, 0.3333, 0.0703], ["C", 0.5, 0.6667, 0.0703], ["C", 0.5, 0.1667, 0.0703], ["C", 0.6667, 0.5, 0.0703], ["C", 0.8333, 0.8333, 0.0703], ["C", 0.6667, 1.0, 0.0703], ["C", 0.8333, 0.3333, 0.0703], ["C", 0.0, 0.6667, 0.0703], ["C", 0.0, 0.1667, 0.0703], ["Si", 0.1667, 0.5, 0.1126], ["Si", 0.3333, 0.8333, 0.1126], ["Si", 0.1667, 1.0, 0.1126], ["Si", 0.3333, 0.3333, 0.1126], ["Si", 0.5, 0.6667, 0.1126], ["Si", 0.5, 0.1667, 0.1126], ["Si", 0.6667, 0.5, 0.1126], ["Si", 0.8333, 0.8333, 0.1126], ["Si", 0.6667, 1.0, 0.1126], ["Si", 0.8333, 0.3333, 0.1126], ["Si", 0.0, 0.6667, 0.1126], ["Si", 0.0, 0.1667, 0.1126], ["C", 0.1667, 0.6667, 0.1267], ["C", 0.3333, 0.0, 0.1267], ["C", 0.1667, 0.1667, 0.1267], ["C", 0.3333, 0.5, 0.1267], ["C", 0.5, 0.8333, 0.1267], ["C", 0.5, 0.3333, 0.1267], ["C", 0.6667, 0.6667, 0.1267], ["C", 0.8333, 0.0, 0.1267], ["C", 0.6667, 0.1667, 0.1267], ["C", 0.8333, 0.5, 0.1267], ["C", 0.0, 0.8333, 0.1267], ["C", 0.0, 0.3333, 0.1267], ["Si", 0.1667, 0.6667, 0.169], ["Si", 0.3333, 0.0, 0.169], ["Si", 0.1667, 0.1667, 0.169], ["Si", 0.3333, 0.5, 0.169], ["Si", 0.5, 0.8333, 0.169], ["Si", 0.5, 0.3333, 0.169], ["Si", 0.6667, 0.6667, 0.169], ["Si", 0.8333, 0.0, 0.169], ["Si", 0.6667, 0.1667, 0.169], ["Si", 0.8333, 0.5, 0.169], ["Si", 0.0, 0.8333, 0.169], ["Si", 0.0, 0.3333, 0.169], ["C", 1.0, 0.5, 0.1829], ["C", 0.1667, 0.8333, 0.1829], ["C", 0.0, 0.0, 0.1829], ["C", 0.1667, 0.3333, 0.1829], ["C", 0.3333, 0.6667, 0.1829], ["C", 0.3333, 0.1667, 0.1829], ["C", 0.5, 0.5, 0.1829], ["C", 0.6667, 0.8333, 0.1829], ["C", 0.5, 1.0, 0.1829], ["C", 0.6667, 0.3333, 0.1829], ["C", 0.8333, 0.6667, 0.1829], ["C", 0.8333, 0.1667, 0.1829], ["Si", 1.0, 0.5, 0.2253], ["Si", 0.1667, 0.8333, 0.2253], ["Si", 0.0, 0.0, 0.2253], ["Si", 0.1667, 0.3333, 0.2253], ["Si", 0.3333, 0.6667, 0.2253], ["Si", 0.3333, 0.1667, 0.2253], ["Si", 0.5, 0.5, 0.2253], ["Si", 0.6667, 0.8333, 0.2253], ["Si", 0.5, 1.0, 0.2253], ["Si", 0.6667, 0.3333, 0.2253], ["Si", 0.8333, 0.6667, 0.2253], ["Si", 0.8333, 0.1667, 0.2253], ["C", 0.1667, 0.6667, 0.2394], ["C", 0.3333, 0.0, 0.2394], ["C", 0.1667, 0.1667, 0.2394], ["C", 0.3333, 0.5, 0.2394], ["C", 0.5, 0.8333, 0.2394], ["C", 0.5, 0.3333, 0.2394], ["C", 0.6667, 0.6667, 0.2394], ["C", 0.8333, 0.0, 0.2394], ["C", 0.6667, 0.1667, 0.2394], ["C", 0.8333, 0.5, 0.2394], ["C", 0.0, 0.8333, 0.2394], ["C", 0.0, 0.3333, 0.2394], ["H", 0.1667, 0.6667, 0.2633], ["H", 0.3333, 0.0, 0.2633], ["H", 0.1667, 0.1667, 0.2633], ["H", 0.3333, 0.5, 0.2633], ["H", 0.5, 0.8333, 0.2633], ["H", 0.5, 0.3333, 0.2633], ["H", 0.6667, 0.6667, 0.2633], ["H", 0.8333, 0.0, 0.2633], ["H", 0.6667, 0.1667, 0.2633], ["H", 0.8333, 0.5, 0.2633], ["H", 0.0, 0.8333, 0.2633], ["H", 0.0, 0.3333, 0.2633], ["Al", 0.7541, 0.3695, 0.7344], ["O", 0.8096, 0.6748, 0.6462], ["O", 0.4152, 0.5638, 0.8164], ["O", 0.1455, 0.8441, 0.6501], ["O", 0.326, 0.761, 0.8881], ["Al", 0.6643, 0.6758, 0.672], ["Al", 0.3975, 0.9376, 0.875], ["O", 0.1904, 0.8361, 0.9626], ["O", 0.0927, 0.7475, 0.7728], ["O", 0.2337, 0.6117, 0.7775], ["O", 0.5113, 0.0291, 0.9046], ["O", 0.0993, 0.2301, 0.745], ["Sm", 0.3647, 0.2911, 0.8712], ["O", 0.1467, 0.592, 0.8321], ["O", 0.4746, 0.943, 0.731], ["Sm", 0.5021, 0.1924, 0.9352], ["Sm", 0.0625, 0.546, 0.7433], ["O", 0.5767, 0.5157, 0.8527], ["O", 0.301, 0.4731, 0.8806], ["O", 0.3556, 0.4519, 0.7591], ["O", 0.3083, 0.036, 0.864], ["O", 0.8521, 0.3041, 0.7536], ["Sm", 0.4662, 0.8317, 0.9362], ["Sm", 0.9565, 0.9927, 0.7329], ["O", 0.8696, 0.4985, 0.8093], ["Al", 0.3458, 0.4981, 0.6729], ["O", 0.8954, 0.1013, 0.6996], ["O", 0.683, 0.3311, 0.6485], ["O", 0.2014, 0.2185, 0.9077], ["O", 0.3296, 0.6404, 0.6498], ["O", 0.1906, 0.4748, 0.7059], ["Al", 0.2068, 0.7303, 0.803], ["Sm", 0.7413, 0.4762, 0.881], ["Al", 0.5088, 0.4664, 0.8164], ["O", 0.1463, 0.9991, 0.7042], ["Al", 0.9758, 0.4344, 0.8241], ["O", 0.6828, 0.5394, 0.693], ["Sm", 0.4913, 0.6794, 0.8638], ["O", 0.523, 0.3811, 0.9079], ["O", 0.8298, 0.1286, 0.6477], ["Al", 0.6663, 0.6815, 0.9417], ["O", 0.7775, 0.7201, 0.908], ["Al", 0.3924, 0.6082, 0.7804], ["O", 0.8728, 0.7774, 0.7933], ["O", 0.6248, 0.5131, 0.7865], ["Al", 0.8372, 0.8713, 0.8834], ["O", 0.8164, 0.6708, 0.9633], ["O", 0.3651, 0.3742, 0.7007], ["Al", 0.1557, 0.0037, 0.6657], ["Al", 0.5235, 0.9182, 0.7675], ["Al", 0.0663, 0.8752, 0.7948], ["O", 0.5133, 0.0204, 0.9655], ["Al", 0.8528, 0.9122, 0.8135], ["O", 0.8142, 0.8266, 0.6947], ["Sm", 0.4089, 0.8103, 0.6872], ["O", 0.3376, 0.1933, 0.9643], ["O", 0.544, 0.7638, 0.767], ["O", 0.9839, 0.4969, 0.963], ["O", 0.3135, 0.1505, 0.6497], ["O", 0.842, 0.1899, 0.9633], ["Al", 0.8131, 0.588, 0.7864], ["O", 0.3236, 0.6377, 0.9628], ["Sm", 0.4892, 0.1193, 0.8173], ["Sm", 0.3451, 0.4374, 0.9326], ["Sm", 0.1582, 0.2262, 0.7928], ["O", 0.6787, 0.834, 0.6488], ["Sm", 0.9388, 0.6442, 0.6821], ["O", 0.8782, 0.4298, 0.704], ["Sm", 0.9767, 0.3224, 0.6777], ["O", 0.5333, 0.5243, 0.9644], ["O", 0.7645, 0.3049, 0.9133], ["O", 0.6476, 0.0828, 0.7865], ["Sm", 0.519, 0.3021, 0.6807], ["O", 0.5031, 0.6567, 0.6942], ["O", 0.7567, 0.8486, 0.847], ["O", 0.8201, 0.014, 0.8982], ["O", 0.1862, 0.3523, 0.6505], ["O", 0.5255, 0.6734, 0.9153], ["O", 0.0185, 0.9087, 0.8844], ["O", 0.5, 0.5087, 0.6489], ["Sm", 0.0001, 0.1331, 0.9334], ["O", 0.0001, 0.0017, 0.6486], ["Sm", 0.7266, 0.1441, 0.8756], ["O", 0.9977, 0.5155, 0.6491], ["Al", 0.837, 0.9786, 0.6693], ["O", 0.4822, 0.9817, 0.6516], ["O", 0.3686, 0.8943, 0.7889], ["Sm", 0.1232, 0.5407, 0.8819], ["O", 0.6091, 0.2605, 0.8545], ["O", 0.5218, 0.9599, 0.8471], ["O", 0.3758, 0.2766, 0.8166], ["O", 0.9749, 0.6114, 0.8983], ["O", 0.8717, 0.0299, 0.7829], ["Al", 0.8324, 0.3426, 0.9493], ["Al", 0.2443, 0.3708, 0.7273], ["O", 0.1436, 0.8349, 0.8259], ["Sm", 0.5831, 0.5448, 0.7358], ["O", 0.918, 0.3611, 0.8598], ["Al", 0.1246, 0.9424, 0.8533], ["O", 0.1692, 0.7352, 0.7103], ["O", 0.9833, 0.2948, 0.8043], ["O", 0.5698, 0.2994, 0.7297], ["O", 0.1509, 0.3253, 0.9637], ["O", 0.1484, 0.0232, 0.7702], ["O", 0.6808, 0.337, 0.9666], ["Al", 0.836, 0.1797, 0.7806], ["O", 0.0019, 0.9765, 0.963], ["Sm", 0.0085, 0.7774, 0.9313], ["Sm", 0.2603, 0.9314, 0.7398], ["O", 0.6646, 0.8272, 0.9628], ["O", 0.0455, 0.0077, 0.8252], ["O", 0.8266, 0.5548, 0.7479]]}, "definitions": "The barrier for holes is the channel's valence edge less the insulator's, and that for electrons is the insulator's conduction edge less the channel's. By our own rule, the glass's valence edge passes over one filled level for every 20 anions, which in oxides usually puts it 0.2 to 0.7 eV under the highest, and with nitrogen can put it further. Its conduction edge passes over up to as many empty levels that are spread over fewer than ten atoms.", "run_times": ["r²SCAN and HSE06 on the channel's crystal in our DFT code (8 atoms): 8 s on 16 vCPUs (Intel Xeon).", "melt, quench and vibrations of the glass with PET-MAD, 6 runs (105 atoms): 2,243 to 2,611 s each on 4 vCPUs (AMD EPYC).", "r²SCAN relaxation of the glass in our DFT code, 6 runs (105 atoms): 200 to 678 s each on 16 vCPUs (AMD EPYC, Intel Xeon).", "levels of the glass in our DFT code, once with HSE06 and twice with dielectric-dependent PBE0, 6 runs (105 atoms): 163 to 250 s each on 16 vCPUs (AMD EPYC).", "melt and quench of the insulator on the channel with PET-MAD, 10 runs (280 atoms): 1,163 to 2,334 s each on 16 vCPUs (AMD EPYC).", "r²SCAN relaxation of the stack in our DFT code, 10 runs (376 atoms): 213 to 348 s each on 16 vCPUs (AMD EPYC)."]}